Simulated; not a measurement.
{"formula": "SrCaRu2Ge2", "space_group": "P4mm", "property": "electric field gradients and quadrupole couplings", "method": {"name": "r²SCAN", "program": "dft", "known_error": "In our tests on 74 crystals, 83 quadrupole couplings of various elements lay typically 10% from the measured ones, and within 25% four times in five, though small ones can be far off."}, "notes": ["The gradients are for atoms at rest. Vzz is the tensor's principal value of largest size. A coupling is the size of eQVzz/h, for the isotope's tabulated quadrupole moment Q (Stone, IAEA, INDC(NDS)-0833, 2021). A site's number counts its element's sites in the structure's order."], "caution": "Some of these results are doubtful; see the notes after them.", "values": {"sites": {"Sr": {"Vzz_1e21_V_per_m2": -3.79, "asymmetry": 0.0, "isotope": "87Sr", "quadrupole_coupling_size_MHz": 28.0, "highest_NQR_line_MHz": 4.66}, "Ca": {"Vzz_1e21_V_per_m2": -0.54, "asymmetry": 0.0, "Vzz_axis": "along c (towards a neighbouring Ge)", "isotope": "43Ca", "quadrupole_coupling_size_MHz": 0.536, "highest_NQR_line_MHz": 0.115}, "Ru": {"Vzz_1e21_V_per_m2": 7.54, "asymmetry": 0.0, "isotope": "101Ru", "quadrupole_coupling_size_MHz": 83.9, "highest_NQR_line_MHz": 25.2}, "Ge1": {"Vzz_1e21_V_per_m2": 1.48, "asymmetry": 0.0, "isotope": "73Ge", "quadrupole_coupling_size_MHz": 7.0, "highest_NQR_line_MHz": 1.17}, "Ge2": {"Vzz_1e21_V_per_m2": 1.63, "asymmetry": 0.0, "isotope": "73Ge", "quadrupole_coupling_size_MHz": 7.71, "highest_NQR_line_MHz": 1.28}}}, "structure": {"cell": {"a": 4.353, "c": 6.946}, "sites": [["Sr", "1a", 0, 0, 0], ["Ca", "1b", 0.5, 0.5, 0.3769], ["Ru", "2c", 0.5, 0, 0.6711], ["Ge", "1a", 0, 0, 0.5011], ["Ge", "1b", 0.5, 0.5, 0.8461]], "relaxed_in": "r²SCAN", "starting_structure": "a calculated one from the Open Quantum Materials Database"}, "ground_state": {"method": "r²SCAN", "program": "dft", "energy_above_hull_meV_per_atom": 4, "magnetic_order": "none"}, "notes_on_the_results": {"notes": ["At Sr, Ru, Ge1 and Ge2, a coarser mesh of k-points may change the gradient by up to a quarter, or by 0.04 × 10²¹ V/m² where it is small."]}, "run_times": {"this_property": ["r²SCAN single point with electric field gradients (6 atoms, 3,042 k-points): 16 s on 16 vCPUs (AMD EPYC).", "r²SCAN single point with electric field gradients (6 atoms, 1,440 k-points): 28 s on 4 vCPUs (AMD EPYC).", "Together these used 6.1 vCPU-minutes."]}}